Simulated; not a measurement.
{"formula": "CaLa3Y2Te6", "space_group": "C2/m", "property": "relaxed structure and formation energy", "method": {"name": "r²SCAN+rVV10", "program": "dft"}, "notes": ["A learned potential took the relaxation's first steps, and DFT finished it. No distortion of lower symmetry was looked for, except any that an order of spins or orbitals brings, so the crystal may be unstable against one.", "The values with spin–orbit coupling rest on a further run, with no atom moved. All the others leave it out.", "The hull is built from a list of measured and predicted phases of these elements, in the same method. Most of those were relaxed by a learned potential and then loosely by DFT, which in a few left the potential's cell as it was.", "In our tests the cohesive energies of 22 transition metals missed by 0.4 eV per atom on average, and a compound carries its elements' errors in proportion.", "The states at the Fermi level are averaged over about 0.1 eV.", "A label such as La1 counts that element's sites, in the structure's order.", "The formation energy is relative to fcc Ca, double hcp La, hcp Y (ferromagnetic in r²SCAN+rVV10, unlike the real metal; the moments lower that metal by about 40 meV per Y atom) and trigonal Te.", "Our list of phases has no other structure of this formula, so none was compared."], "structure": {"cell": {"a": 19.559, "b": 4.451, "c": 8.994, "beta": 104.07}, "sites": [["Ca", "2a", 0, 0, 0], ["La", "2c", 0, 0, 0.5], ["La", "4i", 0.3332, 0, 0.1695], ["Y", "4i", 0.3308, 0, 0.6617], ["Te", "4i", 0.1635, 0, 0.0931], ["Te", "4i", 0.1693, 0, 0.5739], ["Te", "4i", 0.4951, 0, 0.7569]], "relaxed_in": "r²SCAN+rVV10", "before_relaxation": {"source": "a calculated one from the Alexandria database", "space_group": "C2/m", "cell": {"a": 19.622, "b": 4.467, "c": 9.05, "beta": 103.83}, "sites": [["Ca", "2a", 0, 0, 0], ["La", "2c", 0, 0, 0.5], ["La", "4i", 0.3341, 0, 0.1703], ["Y", "4i", 0.3308, 0, 0.6613], ["Te", "4i", 0.1643, 0, 0.0928], ["Te", "4i", 0.169, 0, 0.5746], ["Te", "4i", 0.4949, 0, 0.7561]]}}, "values": {"formation_energy_eV_per_atom": -1.746, "energy_above_hull_meV_per_atom": 22, "cohesive_energy_eV_per_atom": 4.96, "band_gap_eV": 0.0, "states_at_fermi_level_per_eV_per_atom": 0.6, "unenhanced_sommerfeld_coefficient_mJ_per_K2_per_mol_of_atoms": 1.42, "density_g_per_cm3": 6.12, "volume_Å3_per_atom": 31.64, "magnetic_order": "none", "formation_energy_with_spin_orbit_eV_per_atom": -1.739, "band_gap_with_spin_orbit_eV": 0.0, "states_at_fermi_level_with_spin_orbit_per_eV_per_atom": 0.6, "dimensions_of_bonding": 3, "is_polar": false, "nearest_neighbours_Å": {"Y–Te": 3.06, "Ca–Te": 3.1, "La–Te": 3.21}, "neighbours": {"Ca": "6 Te (2 at 3.10 and 4 at 3.11 Å) [CaTe₆ octahedron]", "La1 and La2": "6 Te at 3.21 to 3.26 Å [LaTe₆ octahedron, angles 86 to 93°]", "Y": "6 Te (1 at 3.06, 2 at 3.07 and 3 at 3.12 Å) [YTe₆ octahedron]", "Te1": "1 Ca at 3.10 Å, 2 Y at 3.12 Å and 3 La (1 at 3.22 and 2 at 3.26 Å)", "Te2": "3 Y (1 at 3.06 and 2 at 3.07 Å) and 3 La at 3.21 Å", "Te3": "2 Ca at 3.11 Å, 1 Y at 3.12 Å and 3 La (2 at 3.23 and 1 at 3.26 Å)"}, "lowest_mixture_of_other_formulas": [{"formula": "LaTe", "space_group": "Fm-3m", "share_of_atoms": 0.5, "formation_energy_eV_per_atom": -1.842, "structure_is_from": "the Materials Project"}, {"formula": "YTe", "space_group": "P6_3/mmc", "share_of_atoms": 0.333, "formation_energy_eV_per_atom": -1.578, "structure_is_by_analogy": true}, {"formula": "CaTe", "space_group": "Fm-3m", "share_of_atoms": 0.167, "formation_energy_eV_per_atom": -1.927, "structure_is_from": "the Materials Project"}], "energy_above_that_mixture_meV_per_atom": 22}, "notes_on_the_results": {"notes": ["Through its 6 Te, Ca shares edges with 2 Ca, 6 La and 4 Y, and corners with 6 La. Through its 6 Te, La1 shares edges with 2 Ca, 6 La and 4 Y, and corners with 4 Ca and 2 Y. Through its 6 Te, La2 shares edges with 2 Ca, 6 La and 4 Y, and corners with 1 Ca and 5 Y. Through its 6 Te, Y shares edges with 2 Ca, 6 La and 4 Y, and corners with 6 La.", "The YTe in the mixture lies 35 meV per atom below a measured form, which is in space group Fm-3m (COD 9008769).", "No lower state came from starting with parallel or opposed spins."], "on_the_method": {"known_error": "On compounds with a large volume per atom in our tests, it missed measured formation enthalpies by 0.06 eV per atom and volumes by 1.7% on average. Its competing phases and elements may have used any of our builds. Put on one zero, their energies agreed within 0.13 meV per atom in nine of ten, but about one magnetic run in fifty ended in another state."}}, "run_times": {"relaxation_and_ground_state": ["The learned potential PET-MAD, first guess at the structure, which DFT may not use (12 atoms): 12 s on 4 vCPUs (Intel Xeon).", "r²SCAN+rVV10 single point (12 atoms, 24 k-points, spin-polarised): 24 s on 4 vCPUs (AMD EPYC).", "r²SCAN+rVV10 single point, 12 runs: from 9 s (12 atoms, 96 k-points, light settings) to 65 s (24 atoms, 60 k-points, spin-polarised, light settings) on 16 vCPUs (AMD EPYC), summing to 4.3 min.", "r²SCAN+rVV10 relaxation (12 atoms, 108 k-points, 5 steps): 22 s on 16 vCPUs (AMD EPYC).", "r²SCAN+rVV10 single point with band energies (12 atoms, 135 k-points, bands at 196 k-points): 24 s on 16 vCPUs (AMD EPYC).", "r²SCAN+rVV10 single point with density of states (12 atoms, 80 k-points, 640-point k-mesh for the density of states): 25 s on 16 vCPUs (AMD EPYC).", "r²SCAN+rVV10+SOC single point with density of states (12 atoms, 80 k-points, 640-point k-mesh for the density of states): 1.8 min on 16 vCPUs (AMD EPYC).", "Together these used 2.0 vCPU-hours."]}}